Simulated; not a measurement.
{"formula": "Tl2PdCl4", "space_group": "P4/mmm", "property": "Bader charges", "method": {"name": "r²SCAN+rVV10, with Bader's analysis of the density", "program": "our DFT code", "known_error": "In our tests on over 100 crystals, our DFT code's and VASP's mean charges of an element differed by 0.01 e in the median, and by about 0.3 e at most, in perchlorates, where our DFT code's match a calculation with all the electrons."}, "notes": ["A Bader charge is not an oxidation state: in a salt it's usually smaller, and in an alloy it also counts how the atoms share the space.", "Our own script averages the atoms' charges, and gives any maximum of the density on a bond between two like atoms of a non-metal or metalloid to those atoms.", "The values leave out spin–orbit coupling."], "caution": "The crystal's structure or ground state is in some doubt; see the notes after the results.", "structure": {"cell": {"a": 7.081, "c": 4.136}, "sites": [["Tl", "2e", 0, 0.5, 0.5], ["Pd", "1a", 0, 0, 0], ["Cl", "4j", 0.2312, 0.2312, 0]], "relaxed_in": "r²SCAN+rVV10", "starting_structure": "a measured one from the Crystallography Open Database"}, "values": {"mean_charges_e": {"Tl": 0.76, "Pd": 0.65, "Cl": -0.54}, "mean_basin_volumes_Å3": {"Tl": 29.8, "Pd": 21.0, "Cl": 28.4}}, "ground_state": {"method": "r²SCAN+rVV10", "program": "our DFT code", "energy_above_hull_meV_per_atom": 11, "magnetic_order": "none"}, "notes_on_the_results": {"notes": ["The basins leave out 6% of the cell, where the density is under 0.001 electrons per bohr³.", "The remaining notes are on the crystal's structure and ground state.", "Its volume ends 6% smaller than in the measured structure from which it began, which is beyond the usual error.", "In our tests on compounds of Rh, Ir, Pd, Pt or Au with oxygen or a halogen, so narrow a gap in r²SCAN+rVV10 was typically 45 to 65% narrower than HSE06's, which may itself be too wide."]}, "run_times": {"this_property": ["Our DFT code, r²SCAN+rVV10 single point with Bader charges (7 atoms, 180 k-points): 13 s on 4 vCPUs (AMD EPYC)."]}}